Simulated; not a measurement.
{"material": "amorphous Ge₀.₈Si₀.₂O₂ on Si", "family": "amorphous insulators on silicon, germanium and other cubic channels", "design": {"channel": "Si", "host": "Ge", "guest": "Si", "share": 0.2, "nitrogen": 0}, "what": "one cell of amorphous Ge₀.₈Si₀.₂O₂", "formula": "Ge32O80Si8", "method": "Quenched from the melt with the learned potential PET-MAD, which also gave the vibrations, and relaxed with its cell in r²SCAN (our DFT code). The gap with vibrations is from one snapshot, so its difference from the gap at rest is noisy. A gap is at Γ. It passes over one filled level for every 20 anions, and up to as many empty ones that are spread over fewer than ten atoms. The optical permittivity is from r²SCAN in VASP.", "check_against_measurements": {"summary": "This method failed its check, against internal photoemission from one group on 12 channels and photoemission from seven groups on silicon. Between channels, a change in the insulator's conduction edge over the channel's valence edge was 0.68 eV off (root mean square), where 0.5 was allowed and predicting no change gives 0.70. A change of insulator was 0.69 eV off for electrons, against 0.64, and 0.87 for holes, against 0.92. Without silica, both were about twice as far off as predicting no change. Against internal photoemission, the conduction edges of insulators other than silica lay 0.5 eV too low on silicon, on average, and 0.5 eV too high on germanium. Barriers for holes were 0.7 eV too high on average, and Al₂O₃'s and HfO₂'s on silicon 0.9 to 2.3 eV too high. Nine of the alloy channels weren't compared, SiGe among them. The channel's gap, which the barrier for electrons subtracts, is unchecked, as are the density, the permittivity and the bonds.", "properties": {}}, "caveats": ["By our own rule, a cell is partly crystallised if its cations' strongest Bragg peak is over half a perfect crystal's. Glassy ones have 0.15 to 0.4 of it, and some lie between.", "The hybrid's gaps of these glasses can miss those of real films by about 2 eV either way. Silica's is 9.9 eV against a measured 8.9 (Afanas'ev and Stesmans, 2000)."], "quench_ps": 14.4, "partly_crystallised": false, "density_g_cm3": 3.349, "optical_permittivity_zz": 2.46, "gap_ev": {"r2scan": 3.753, "hse06": 4.953, "dielectric_dependent_pbe0": 7.368, "dielectric_dependent_pbe0_with_vibrations": 7.081}, "cations": {"Ge": {"anions_around": 4.188, "median_bond_angstrom": 1.746}, "Si": {"anions_around": 4.0, "median_bond_angstrom": 1.628}}, "largest_force_left_ev_angstrom": 0.041, "structure_from_learned_potential": {"lattice_angstrom": [[12.381, 0.0, 0.0], [0.0, 12.381, 0.0], [0.0, 0.0, 12.381]], "sites_fractional": [["O", 0.3932, 0.7809, 0.7962], ["Ge", 0.2279, 0.6876, 0.2739], ["O", 0.906, 0.4986, 0.9622], ["O", 0.7831, 0.3277, 0.9087], ["Ge", 0.5328, 0.9041, 0.025], ["O", 0.1245, 0.5398, 0.8832], ["Ge", 0.2204, 0.4466, 0.8397], ["O", 0.6074, 0.9926, 0.1061], ["O", 0.2561, 0.9206, 0.552], ["Ge", 0.0489, 0.7191, 0.6632], ["O", 0.425, 0.28, 0.6697], ["O", 0.3173, 0.7486, 0.187], ["O", 0.65, 0.4282, 0.2489], ["O", 0.7758, 0.8303, 0.7844], ["O", 0.7225, 0.8253, 0.218], ["O", 0.054, 0.0444, 0.5793], ["O", 0.5327, 0.9293, 0.3109], ["O", 0.1648, 0.3195, 0.8012], ["Ge", 0.4143, 0.2419, 0.3869], ["Ge", 0.6205, 0.5072, 0.7003], ["O", 0.4376, 0.1027, 0.3998], ["O", 0.0937, 0.1627, 0.4239], ["O", 0.5549, 0.4341, 0.0424], ["O", 0.4863, 0.0784, 0.7084], ["O", 0.8362, 0.5784, 0.4802], ["Ge", 0.6772, 0.2737, 0.8375], ["Si", 0.7551, 0.7275, 0.1352], ["O", 0.2815, 0.2758, 0.421], ["Ge", 0.6515, 0.9466, 0.235], ["Ge", 0.1707, 0.2378, 0.3411], ["O", 0.4682, 0.5805, 0.1836], ["Ge", 0.9597, 0.9774, 0.0213], ["O", 0.2967, 0.3825, 0.9428], ["Ge", 0.999, 0.7456, 0.1344], ["Ge", 0.0349, 0.5498, 0.9904], ["O", 0.7056, 0.1494, 0.7794], ["O", 0.035, 0.801, 0.7761], ["Ge", 0.5326, 0.2932, 0.0391], ["O", 0.0669, 0.5646, 0.4567], ["Si", 0.8207, 0.6396, 0.597], ["O", 0.8267, 0.3699, 0.1128], ["O", 0.2204, 0.1895, 0.2158], ["O", 0.3937, 0.6589, 0.6075], ["Si", 0.3466, 0.7984, 0.9161], ["O", 0.7422, 0.5678, 0.6715], ["Si", 0.3823, 0.161, 0.7091], ["O", 0.6314, 0.2367, 0.1247], ["Ge", 0.6232, 0.0998, 0.6729], ["O", 0.56, 0.2492, 0.9096], ["Ge", 0.3559, 0.1855, 0.1702], ["Ge", 0.0479, 0.2166, 0.062], ["O", 0.1226, 0.3838, 0.3365], ["O", 0.2482, 0.7343, 0.406], ["O", 0.6835, 0.6184, 0.1374], ["O", 0.0313, 0.2812, 0.1914], ["Ge", 0.1824, 0.498, 0.4121], ["Ge", 0.9441, 0.5973, 0.392], ["O", 0.9362, 0.6368, 0.6594], ["O", 0.5025, 0.3247, 0.4494], ["O", 0.1752, 0.1886, 0.0046], ["O", 0.625, 0.2092, 0.5825], ["O", 0.7224, 0.0469, 0.3006], ["Ge", 0.1259, 0.8897, 0.8364], ["O", 0.0845, 0.4859, 0.11], ["O", 0.8758, 0.6887, 0.1719], ["O", 0.8301, 0.9729, 0.9649], ["O", 0.9437, 0.7375, 0.3742], ["O", 0.568, 0.7976, 0.6562], ["O", 0.6107, 0.8999, 0.907], ["O", 0.0555, 0.9761, 0.9205], ["Ge", 0.6997, 0.8467, 0.6651], ["Ge", 0.7486, 0.869, 0.9166], ["Ge", 0.2311, 0.8743, 0.4241], ["O", 0.2451, 0.5488, 0.2963], ["O", 0.8502, 0.1403, 0.4693], ["O", 0.0573, 0.7947, 0.5468], ["O", 0.9831, 0.3065, 0.9755], ["O", 0.7629, 0.7644, 0.0094], ["O", 0.6872, 0.9825, 0.6275], ["O", 0.3104, 0.502, 0.7473], ["Ge", 0.1869, 0.0258, 0.6203], ["Ge", 0.5335, 0.3187, 0.5868], ["O", 0.168, 0.6476, 0.6728], ["Ge", 0.426, 0.6959, 0.1152], ["Si", 0.4258, 0.0047, 0.3122], ["O", 0.4008, 0.905, 0.9753], ["O", 0.9175, 0.9351, 0.4587], ["O", 0.7877, 0.2474, 0.2964], ["O", 0.5336, 0.7868, 0.1073], ["O", 0.7753, 0.7622, 0.5789], ["O", 0.2854, 0.1279, 0.6266], ["O", 0.2183, 0.8168, 0.9138], ["O", 0.642, 0.3748, 0.746], ["O", 0.2642, 0.4859, 0.5239], ["O", 0.194, 0.9779, 0.7531], ["O", 0.9387, 0.081, 0.3042], ["O", 0.5508, 0.4606, 0.5879], ["Ge", 0.9782, 0.0703, 0.4511], ["Ge", 0.0298, 0.4195, 0.2213], ["Ge", 0.7229, 0.3175, 0.197], ["Si", 0.9991, 0.8388, 0.4381], ["O", 0.9339, 0.4988, 0.2879], ["O", 0.4053, 0.0556, 0.1913], ["O", 0.0306, 0.6888, 0.0089], ["O", 0.968, 0.1044, 0.0793], ["O", 0.0962, 0.7003, 0.226], ["O", 0.9876, 0.8844, 0.1238], ["O", 0.4275, 0.2771, 0.2505], ["Ge", 0.2483, 0.2523, 0.8997], ["Ge", 0.2815, 0.5778, 0.632], ["O", 0.5459, 0.6004, 0.7761], ["O", 0.4024, 0.2313, 0.0459], ["Ge", 0.5908, 0.5153, 0.1548], ["Si", 0.8211, 0.1263, 0.3391], ["Ge", 0.4768, 0.708, 0.7117], ["Si", 0.8716, 0.3742, 0.9893], ["O", 0.3359, 0.1658, 0.833], ["O", 0.3204, 0.9345, 0.3359], ["O", 0.101, 0.8952, 0.3723], ["O", 0.3755, 0.6877, 0.9836]]}, "structure_after_r2scan": {"lattice_angstrom": [[12.041, -0.196, -0.357], [-0.196, 12.217, -0.346], [-0.357, -0.346, 12.929]], "sites_fractional": [["O", 0.4417, 0.7331, 0.8405], ["Ge", 0.2384, 0.6876, 0.2786], ["O", 0.9198, 0.4232, 0.9567], ["O", 0.7905, 0.2399, 0.9534], ["Ge", 0.5399, 0.9143, 0.0147], ["O", 0.1326, 0.5386, 0.9429], ["Ge", 0.2005, 0.4484, 0.8601], ["O", 0.5983, 0.0124, 0.1066], ["O", 0.2458, 0.9759, 0.5013], ["Ge", 0.0586, 0.7391, 0.637], ["O", 0.4463, 0.2791, 0.6827], ["O", 0.3518, 0.7359, 0.217], ["O", 0.6633, 0.4556, 0.2372], ["O", 0.776, 0.8234, 0.7997], ["O", 0.7062, 0.8576, 0.2265], ["O", 0.0367, 0.0657, 0.5762], ["O", 0.4922, 0.9425, 0.279], ["O", 0.1541, 0.3103, 0.8639], ["Ge", 0.3888, 0.2591, 0.3679], ["Ge", 0.6693, 0.4714, 0.7226], ["O", 0.4009, 0.1174, 0.3661], ["O", 0.0888, 0.1498, 0.4151], ["O", 0.6122, 0.448, 0.0269], ["O", 0.4664, 0.0674, 0.7091], ["O", 0.8231, 0.5642, 0.4869], ["Ge", 0.6974, 0.2512, 0.8467], ["Si", 0.7641, 0.7748, 0.1446], ["O", 0.2584, 0.3011, 0.4013], ["Ge", 0.624, 0.972, 0.2346], ["Ge", 0.1333, 0.247, 0.3356], ["O", 0.4856, 0.5813, 0.143], ["Ge", 0.0155, 0.9631, 0.9978], ["O", 0.3331, 0.4143, 0.9153], ["Ge", 0.0109, 0.7445, 0.1205], ["Ge", 0.0224, 0.5122, 0.0185], ["O", 0.6999, 0.1314, 0.7702], ["O", 0.0338, 0.8219, 0.7469], ["Ge", 0.555, 0.3129, 0.0239], ["O", 0.0586, 0.5937, 0.4415], ["Si", 0.8311, 0.6282, 0.6021], ["O", 0.8528, 0.3527, 0.1329], ["O", 0.2023, 0.1953, 0.2179], ["O", 0.3973, 0.5858, 0.6598], ["Si", 0.3514, 0.7909, 0.9116], ["O", 0.7703, 0.5627, 0.6876], ["Si", 0.3787, 0.168, 0.7157], ["O", 0.632, 0.2502, 0.123], ["Ge", 0.6046, 0.074, 0.6719], ["O", 0.5676, 0.258, 0.8992], ["Ge", 0.3396, 0.2104, 0.1435], ["Ge", 0.0908, 0.1878, 0.1125], ["O", 0.082, 0.3927, 0.3519], ["O", 0.2443, 0.7647, 0.3958], ["O", 0.721, 0.6476, 0.1529], ["O", 0.0183, 0.2574, 0.2251], ["Ge", 0.1656, 0.506, 0.4139], ["Ge", 0.919, 0.5949, 0.3956], ["O", 0.9623, 0.6318, 0.6385], ["O", 0.4853, 0.3213, 0.4565], ["O", 0.2258, 0.2142, 0.0397], ["O", 0.6044, 0.1646, 0.5705], ["O", 0.678, 0.082, 0.3139], ["Ge", 0.144, 0.9047, 0.8024], ["O", 0.068, 0.4527, 0.1356], ["O", 0.8957, 0.7935, 0.1792], ["O", 0.8741, 0.9751, 0.9606], ["O", 0.902, 0.7331, 0.3755], ["O", 0.5743, 0.7414, 0.6723], ["O", 0.6264, 0.9338, 0.9118], ["O", 0.0963, 0.9971, 0.8958], ["Ge", 0.6974, 0.8211, 0.6807], ["Ge", 0.7619, 0.8849, 0.9225], ["Ge", 0.2044, 0.9012, 0.3889], ["O", 0.246, 0.5515, 0.3156], ["O", 0.8394, 0.1611, 0.4725], ["O", 0.0456, 0.8147, 0.5287], ["O", 0.9996, 0.2405, 0.0198], ["O", 0.7503, 0.7949, 0.0213], ["O", 0.6597, 0.9484, 0.6369], ["O", 0.1915, 0.4997, 0.7391], ["Ge", 0.1775, 0.0474, 0.5991], ["Ge", 0.5346, 0.2888, 0.5795], ["O", 0.1957, 0.697, 0.6383], ["Ge", 0.4256, 0.7035, 0.1097], ["Si", 0.3863, 0.0214, 0.2738], ["O", 0.4044, 0.91, 0.959], ["O", 0.8932, 0.9429, 0.4516], ["O", 0.7784, 0.274, 0.312], ["O", 0.5368, 0.7922, 0.0845], ["O", 0.7839, 0.752, 0.5963], ["O", 0.2721, 0.1578, 0.6327], ["O", 0.2348, 0.8106, 0.8533], ["O", 0.7349, 0.3737, 0.7947], ["O", 0.2358, 0.4849, 0.53], ["O", 0.2093, 0.973, 0.7094], ["O", 0.9021, 0.0867, 0.3074], ["O", 0.6151, 0.408, 0.607], ["Ge", 0.9588, 0.0783, 0.4492], ["Ge", 0.9843, 0.4025, 0.2302], ["Ge", 0.724, 0.3324, 0.2044], ["Si", 0.9704, 0.8426, 0.4257], ["O", 0.8997, 0.5021, 0.2858], ["O", 0.3804, 0.0766, 0.1603], ["O", 0.9549, 0.6312, 0.0447], ["O", 0.0569, 0.0492, 0.1054], ["O", 0.1128, 0.6954, 0.2046], ["O", 0.0592, 0.8348, 0.0329], ["O", 0.4071, 0.2998, 0.2406], ["Ge", 0.2873, 0.2723, 0.9224], ["Ge", 0.2542, 0.5697, 0.6437], ["O", 0.5781, 0.5497, 0.7946], ["O", 0.4149, 0.2675, 0.036], ["Ge", 0.6221, 0.5414, 0.1379], ["Si", 0.7958, 0.1475, 0.3492], ["Ge", 0.4976, 0.6535, 0.7434], ["Si", 0.8905, 0.3112, 0.0109], ["O", 0.3422, 0.1783, 0.8353], ["O", 0.2715, 0.953, 0.2849], ["O", 0.0632, 0.8915, 0.3498], ["O", 0.3314, 0.7055, 0.0026]]}, "run_times": ["r²SCAN and HSE06 on the channel's crystal in our DFT code (8 atoms): 26 s on 16 vCPUs (Intel Xeon).", "melt, quench and vibrations of the glass with PET-MAD, 6 runs (120 atoms): 2,340 to 3,196 s each on 4 vCPUs (AMD EPYC).", "r²SCAN relaxation of the glass in our DFT code, 6 runs (120 atoms): 107 to 389 s each on 16 vCPUs (AMD EPYC, Intel Xeon).", "levels of the glass in our DFT code, once with HSE06 and twice with dielectric-dependent PBE0, 6 runs (120 atoms): 426 to 855 s each on 16 vCPUs (AMD EPYC, Intel Xeon).", "melt and quench of the insulator on the channel with PET-MAD, 10 runs (224 atoms): 963 to 1,662 s each on 16 vCPUs (AMD EPYC, Intel Xeon).", "r²SCAN relaxation of the stack in our DFT code, 10 runs (224 atoms): 125 to 294 s each on 16 vCPUs (AMD EPYC, Intel Xeon)."]}